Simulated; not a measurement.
{"formula": "NaSbS2", "space_group": "C2/c", "property": "point defect", "of": {"defect": "interstitial H"}, "method": {"name": "r²SCAN supercell at one k-point, searched from several starting structures in PBEsol, corrected for its size, and set against HSE06's band edges", "program": "VASP 6.6.1, with our DFT code for the band edges and the permittivity, and pydefect 0.10.1 for the correction", "known_error": "Hydrogen's levels were 0.07 eV from measured ones on average in eight semiconductors; formation energies were 0.5 eV off for Schottky and Frenkel pairs, nearly all in halides, and a like calculation of neutral oxygen vacancies was 0.8 eV off."}, "notes": ["Charges from +1 to −1 were calculated, in a supercell of 48 atoms whose images lie 10.8 Å apart. There, at one mean-value k-point, away from Γ, VASP relaxed 13 defect structures with PBEsol, and then, with r²SCAN, the best at each charge that the defect held. A relaxation stops, often at its first step in the second functional, once it is predicted to gain under 4 meV more in the first or 8 meV in the second, and that gain is counted. One that runs out of steps may have up to 50 meV left. The size correction (after Kumagai and Oba) uses a static permittivity of 9 to 54 by axis.", "H₂ is taken as no richer than at 1000 K and 1 bar, and all else is at 0 K. Steam and hydrogen's other gaseous compounds are counted only as solids at 0 K, so in a crystal that hydrogen reduces easily the true formation energy is higher.", "Only its likeliest places were calculated, so a lower one may have been missed. Only the nearest neighbours are listed, so longer bonds may be left out.", "The remaining notes are on the crystal's structure and ground state.", "The gap in r²SCAN is typically 20 to 30% too narrow, by our tests."], "values": {"host_band_gap_eV": 1.57, "stable_charges": [1, -1], "transition_levels": [{"charges": "+1/-1", "above_valence_band_eV": 0.78, "below_conduction_band_eV": 0.79}], "formation_energy_with_fermi_level_at_valence_band_top_eV": {"+1": 0.71, "-1": 2.27}, "formation_energy_with_fermi_level_in_mid_gap_eV": 1.49, "growth_for_these_energies": {"favours_the_defect": "most", "chemical_potentials_from_elements_at_0_K_eV": {"H": -0.71}, "in_equilibrium_with": ["H₂ gas at 1000 K and 1 bar"]}}, "structure": {"cell": {"a": 8.285, "b": 8.328, "c": 6.863, "beta": 124.58}, "sites": [["Na", "4e", 0, 0.1343, 0.25], ["Sb", "4e", 0, 0.6015, 0.25], ["S", "8f", 0.2213, 0.4114, 0.2407]], "relaxed_in": "r²SCAN", "starting_structure": "a measured one from the Crystallography Open Database"}, "ground_state": {"method": "r²SCAN", "program": "our DFT code", "energy_above_hull_meV_per_atom": 0, "magnetic_order": "none"}, "notes_on_the_results": {"notes": ["Aligned by the mean electrostatic potential, HSE06's valence-band top lies 0.24 eV below r²SCAN's, and its conduction-band bottom 0.16 eV above r²SCAN's, whose gap is 1.18 eV with the supercell's settings. These values leave out spin–orbit coupling, which narrows the ground state's gap by 0.05 eV. Unless it is said below, a deep level stays put while those edges move, so its depth changes by that edge's shift.", "The level (+1/−1) takes more than one electron at once (negative U), and there the charge 0 lies 0.76 eV higher by a hydrogen-like estimate.", "At a charge of +1, it has 1 S at 1.35 Å. At a charge of −1, it has 1 Sb at 1.80 Å and 1 S at 1.98 Å.", "The remaining notes are on the crystal's structure and ground state.", "The crystal's relaxation began in space group P-1 with 8 atoms in the primitive cell, and ended within 0.03 Å of the higher symmetry of space group C2/c."]}, "run_times": {"this_property": ["Our DFT code, r²SCAN single point, 2 runs (8 atoms): 5 s (4×4×4 k-mesh) and 21 s (240 k-points) on 4 vCPUs (Intel Xeon 6975P-C).", "Our DFT code, r²SCAN single point with band energies, 2 runs (8 atoms): 7 s (100 k-points, bands at 4 k-points) and 15 s (4×4×4 k-mesh, bands at 198 k-points) on 4 vCPUs (Intel Xeon 6975P-C).", "Our DFT code, HSE06 single point with band energies (8 atoms, 100 k-points, bands at 2 k-points): 1.7 min on 16 vCPUs (AMD EPYC).", "Our DFT code, r²SCAN DFPT Γ-point phonons, permittivity and Born charges with their ground state (8 atoms, 150 k-points, 448-point k-mesh for the density and further k-points of its own for the field's response): 2.0 min on 16 vCPUs (AMD EPYC).", "pydefect, finite-size charge corrections, 13 runs: 2 to 3 s each on 4 vCPUs (AMD EPYC), summing to 30 s.", "Its runs, timed or not, include those on the perfect crystal, and any on an element, but not those behind its hull of competing phases."]}}